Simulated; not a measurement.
{"formula": "Ba4Nb2O9", "space_group": "P-3m1", "property": "Seebeck coefficient against doping and temperature", "of": {"carriers": "electrons"}, "method": {"name": "Boltzmann equation at a constant relaxation time, on r²SCAN's bands with spin–orbit coupling", "program": "The DFT code and BoltzTraP2 26.3.1", "known_error": "In our only tests with gaps over 1 eV in r²SCAN, on three oxides and TiCoSb, whose gaps reach 2.2 eV, it fell short of all 14 measured coefficients, typically by a third. Our checks add no k-points between the lines that a note describes, so a value can occasionally be off by several times what they show, above all where many bands cross near an edge, as in a supercell."}, "notes": ["Each mass is that of one parabolic band with as many electrons and the same conductivity or Seebeck coefficient.", "The values without an axis are for grains of all orientations side by side.", "While one sign of carrier conducts, the coefficient depends on how the relaxation time changes with energy, and not on its length. The second set of values has scattering in proportion to the density of states, which in doped crystals missed measurements by more, nearly always falling short, and sometimes had the wrong sign.", "The highest power factor is sought among the dopings of 10¹⁷ to 10²¹ per cm³ that give the coefficient the carriers' own sign, and leave the Fermi level within 0.5 eV of the gap.", "Doping only moves the Fermi level in the static crystal's bands, which is crude at 10²¹ per cm³. Phonon drag and polarons are left out, and whether the crystal can be so doped or so heated isn't calculated.", "The remaining notes are on the crystal's structure and ground state.", "In a wide-gap oxide of Ti, V, Nb, Ta, Mo or W, the gap in r²SCAN is typically 0 to 15% below the measured edge of absorption, by our tests."], "caution": "The crystal's structure or ground state is in some doubt; see the notes after the results.", "values": {"net_doping_per_cm3": [1e+18, 1e+19, 1e+20, 1e+21], "seebeck_coefficient_microvolt_per_K": {"300 K": [-656, -458, -266, -97], "600 K": [-735, -537, -340, -147], "900 K": [-771, -572, -374, -177]}, "seebeck_coefficient_with_scattering_by_density_of_states_microvolt_per_K": {"300 K": [-590, -392, -207, -80], "600 K": [-698, -500, -305, -129], "900 K": [-747, -549, -352, -163]}, "seebeck_coefficient_by_axis_microvolt_per_K": {"a": {"300 K": [-657, -459, -268, -99], "600 K": [-737, -539, -342, -149], "900 K": [-773, -575, -377, -180]}, "c": {"300 K": [-654, -456, -263, -93], "600 K": [-731, -533, -336, -143], "900 K": [-765, -566, -368, -170]}}, "conductivity_over_relaxation_time_1e18_per_ohm_m_s": {"300 K": [0.032, 0.32, 3.2, 30], "600 K": [0.029, 0.29, 2.9, 27], "900 K": [0.026, 0.26, 2.6, 25]}, "conductivity_over_relaxation_time_by_axis_1e18_per_ohm_m_s": {"a": {"300 K": [0.032, 0.32, 3.2, 30], "600 K": [0.029, 0.29, 2.9, 28], "900 K": [0.027, 0.27, 2.7, 25]}, "c": {"300 K": [0.033, 0.33, 3.2, 29], "600 K": [0.028, 0.28, 2.8, 26], "900 K": [0.025, 0.25, 2.5, 23]}}, "fermi_level_above_the_conduction_band_bottom_eV": {"300 K": [-0.13, -0.07, 0.0, 0.09], "600 K": [-0.32, -0.2, -0.08, 0.07], "900 K": [-0.53, -0.35, -0.16, 0.04]}, "conductivity_mass_in_electron_masses": {"300 K": [0.87, 0.87, 0.88, 0.95], "600 K": [0.97, 0.97, 0.97, 1.0], "900 K": [1.1, 1.1, 1.1, 1.1]}, "seebeck_mass_in_electron_masses": {"300 K": [3.5, 3.5, 3.6, 3.5], "600 K": [3.3, 3.3, 3.2, 3.0], "900 K": [2.9, 2.8, 2.8, 2.6]}, "highest_power_factor_over_relaxation_time_1e10_W_per_m_K2_s": {"300 K": 32, "600 K": 60, "900 K": 77}, "doping_at_that_power_factor_per_cm3": {"300 K": 5e+20, "600 K": 7e+20, "900 K": 1e+21}, "seebeck_coefficient_at_that_power_factor_microvolt_per_K": {"300 K": -150, "600 K": -172, "900 K": -180}, "gap_of_these_bands_eV": 3.49}, "structure": {"cell": {"a": 5.941, "c": 8.32}, "sites": [["Ba", "1a", 0, 0, 0], ["Ba", "1b", 0, 0, 0.5], ["Ba", "2d", "1/3", "2/3", 0.2539], ["Nb", "2d", "1/3", "2/3", 0.8375], ["O", "3e", 0.5, 0, 0], ["O", "6i", 0.1747, 0.8253, 0.7251]], "relaxed_in": "r²SCAN", "starting_structure": "a calculated one from the Materials Project"}, "ground_state": {"method": "r²SCAN", "program": "dft", "energy_above_hull_meV_per_atom": 26, "magnetic_order": "none"}, "notes_on_the_results": {"notes": ["The bands have a gap of 3.49 eV, against a gap of 3.49 eV without spin–orbit coupling.", "Within 0.3 eV of their bottom, the conduction bands have minima at L (3 valleys), at Γ (one valley, 0.02 eV higher), at Γ (one valley, 0.04 eV higher) and at Γ (one valley, 0.13 eV higher). Valleys with a barrier of under 15 meV between them count as one. Where two bands cross, the interpolation can make the crossing look like a valley.", "The sums count the calculated bands' states within 1.2 eV of the band edges, with BoltzTraP2's limit on the Fermi function's argument (fd._FD_XMAX) set to 60. For the second set, our script finds the mean squared velocity at each energy in bins of 0.005 meV, on up to eight randomly shifted k-meshes.", "BoltzTraP2 interpolated the bands from 330 k-points that symmetry leaves distinct, and misses further points near the edges by about 1 meV. The crystal's lattice planes lie up to 8.3 Å apart, so each k-point near a band edge was put on a line of 20 across the zone, at right angles to those planes. As a check, the sums were repeated with lines of half as many, and with a Fourier series that is smoother from one line to the next, each time with other random shifts. That changes the given tables of Seebeck coefficients and conductivities by 1% or less, with a coefficient's size taken as at least 86 μV/K and at most 500.", "The remaining notes are on the crystal's structure and ground state.", "The crystal lies 26 meV per atom above another structure of this formula, one from the Materials Project in space group P6_3/m."]}, "run_times": {"this_property": ["r²SCAN+SOC single point with band energies, 2 runs (15 atoms, 36 k-points): 12 s (bands at 31 k-points) and 40 s (bands at 133 k-points) on 16 vCPUs (AMD EPYC).", "r²SCAN+SOC single point with band energies (15 atoms, 36 k-points, bands at 208 k-points): 2.4 min on 16 vCPUs (Intel Xeon).", "BoltzTraP2, band interpolation and Boltzmann transport, 3 runs (15 atoms, 17 bands): from 25 s (330 irreducible k-points) to 28 s (170 irreducible k-points) on 4 vCPUs (AMD EPYC), summing to 81 s.", "BoltzTraP2, band interpolation and search for valleys (15 atoms, 17 bands, 128 irreducible k-points): 2 s on 4 vCPUs (Intel Xeon).", "Together these used 57 vCPU-minutes."]}}